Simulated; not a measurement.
{"material": "amorphous Si₃₄Ge₂₆Te₄₀", "nominal_atomic_percent": {"Ge": 26.0, "Si": 34.0, "Te": 40.0}, "how_its_cells_were_made": "A learned potential (a NEP) cooled 6 melts of about 100 atoms (starting temperature 1200 K) at 0.7 K/ps, under 0.3 GPa, and another, PET-MAD, annealed them. VASP, in r²SCAN+rVV10 without spin, then relaxed each glass's atoms and volume at 0 K. The melts were cooled under a load, which was chosen to bring six trial glasses near their measured densities. So fast a quench leaves more disorder than a real glass has, and the composition may really crystallise or unmix.", "cell": "Number 2 of 6. One cell's values scatter about the glass's.", "atoms_in_the_cell": {"Ge": 26, "Si": 34, "Te": 40}, "structure": {"method": "A learned potential's quench, last relaxed in r²SCAN+rVV10 by our DFT code.", "cubic_cell_side_angstrom": 14.406, "positions_angstrom": {"Ge": [[6.71, 3.4, 7.34], [13.9, 2.57, 1.53], [1.2, 6.71, 6.38], [3.99, 14.31, 9.79], [13.86, 8.37, 6.37], [7.64, 1.01, 13.53], [12.97, 1.16, 13.97], [2.69, 9.33, 8.24], [2.68, 6.9, 8.43], [6.54, 12.33, 11.81], [2.29, 10.06, 1.24], [7.28, 7.18, 4.25], [1.28, 12.67, 12.98], [7.59, 1.17, 8.66], [6.44, 7.86, 7.63], [4.36, 8.78, 1.44], [10.07, 8.55, 7.15], [2.32, 12.55, 10.65], [2.36, 5.38, 0.33], [1.02, 10.38, 3.35], [5.05, 12.12, 13.88], [1.08, 13.35, 8.65], [5.81, 10.86, 9.98], [2.73, 12.51, 0.82], [8.03, 13.32, 7.64], [10.57, 3.27, 5.76]], "Si": [[12.5, 11.59, 10.78], [10.86, 7.34, 10.65], [11.13, 4.45, 0.0], [0.42, 9.96, 7.8], [11.39, 6.12, 3.45], [12.1, 11.31, 4.8], [6.23, 11.73, 7.8], [8.82, 11.4, 4.57], [9.08, 6.17, 2.96], [5.99, 9.88, 6.35], [13.23, 13.03, 5.88], [2.4, 11.33, 5.08], [10.34, 10.77, 6.27], [10.26, 11.28, 10.06], [0.74, 12.0, 6.72], [12.06, 5.26, 5.55], [11.87, 14.02, 7.57], [9.75, 9.04, 9.48], [14.25, 0.03, 4.36], [10.16, 6.41, 13.59], [9.34, 3.18, 0.85], [3.66, 9.69, 6.13], [7.24, 9.66, 4.33], [3.03, 8.82, 12.03], [5.7, 10.41, 2.73], [10.2, 12.39, 7.97], [4.86, 6.05, 7.86], [11.5, 1.98, 7.71], [13.44, 9.46, 4.29], [12.0, 7.11, 7.05], [3.15, 1.91, 14.18], [3.42, 10.38, 10.25], [1.25, 1.2, 7.82], [8.33, 7.08, 6.41]], "Te": [[4.2, 12.42, 3.55], [4.39, 13.39, 7.34], [8.55, 7.41, 0.82], [1.93, 1.1, 5.36], [9.13, 12.14, 12.16], [5.88, 4.6, 9.64], [7.11, 11.67, 1.11], [4.55, 6.21, 1.73], [7.42, 3.64, 13.69], [13.01, 12.07, 13.18], [2.24, 6.6, 10.99], [11.84, 8.13, 12.83], [11.82, 8.47, 2.65], [7.93, 13.73, 5.08], [2.15, 2.94, 1.96], [8.34, 3.76, 3.09], [12.58, 6.1, 9.28], [12.57, 1.74, 3.66], [14.11, 9.76, 10.22], [5.17, 0.46, 0.45], [0.13, 12.84, 2.37], [13.13, 13.88, 9.83], [4.93, 4.76, 5.73], [3.0, 7.67, 4.7], [1.17, 0.96, 12.78], [9.04, 4.88, 7.47], [13.82, 2.72, 8.67], [6.28, 0.46, 11.0], [9.15, 5.65, 11.41], [3.7, 3.9, 12.82], [10.64, 11.93, 2.83], [12.35, 3.36, 12.53], [3.18, 2.29, 9.01], [0.14, 4.67, 5.18], [13.02, 5.14, 1.58], [1.13, 8.77, 13.71], [5.22, 9.03, 13.33], [9.96, 1.81, 9.77], [7.22, 8.56, 10.11], [9.85, 0.74, 0.77]]}}, "density": {"method": "The volume that VASP's r²SCAN+rVV10 gave after the learned potential's quench.", "known_error": "It was about 4% under the measured density in 32 chalcogenide glasses and films.", "g_per_cm3": 4.41}, "thermal_conductivity": {"method": "Calculated by the harmonic theory of Allen and Feldman, in r²SCAN+rVV10 without spin, by our plane-wave PAW DFT code. That relaxed the cell's atoms again at its volume, to 0.003 eV/Å, and found its force constants by perturbation theory, at 300 eV and Γ. They were interpolated to 4×4×4 wavevectors, with the long-ranged forces of the Born charges. A mode's diffusivity sums its couplings to the others by the heat flux, and we gave that sum's delta function a Gaussian's standard deviation of 0.46 meV, which is four spacings of the lower half of the modes. The modes have Bose–Einstein statistics, and the structure is frozen at every temperature. Anharmonicity, the long free paths of sound waves, any electrons' heat and a film's interfaces are left out.", "known_error": "It usually reads low, and it failed its check on changes. For about 35 chalcogenide glasses and films at room temperature, it gave a median of about 0.75 of the measured value, and 0.6 to 1.15 for eight in ten. Most bulk selenides read about 0.7, as did Ge₂Sb₂Te₅, the best-measured film, while one laboratory's films and two Te-rich glasses mostly read high. It followed the changes among bulk Ge–Ga–Se glasses, but among like tellurides it did worse than assuming none. Other temperatures are unchecked, and many such glasses soften or crystallise below 600 K.", "at_300_k_w_per_m_k": 0.152, "along_x_y_and_z_at_300_k_w_per_m_k": [0.176, 0.138, 0.142], "by_temperature_w_per_m_k": {"100 K": 0.134, "150 K": 0.144, "200 K": 0.148, "250 K": 0.15, "300 K": 0.152, "400 K": 0.153, "500 K": 0.154, "600 K": 0.154}}, "dielectric_response": {"method": "Perturbation theory in r²SCAN+rVV10 by our DFT code, on one shifted k-point, with the ions' part from the harmonic modes at Γ. One soft mode can dominate that part in a cell.", "known_error": "These weren't checked against measurements, and defect levels in a quenched cell's gap can inflate them. In 99 chalcogenide cells the electronic constant was a median 6% above that of a method in VASP, and the static one 9%. In this cell, the program warned that the k-points may be too few for this response.", "electronic_dielectric_constant": 13.3, "static_dielectric_constant": 21.1, "mean_born_charges_e": {"Ge": 1.08, "Si": 0.86, "Te": -1.43}}, "run_times": ["r²SCAN+rVV10 relaxation, perturbation theory with a field and Allen–Feldman sums in our DFT code (100 atoms): 848 s on 16 vCPUs (AMD EPYC)."]}